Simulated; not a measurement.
{"formula": "KNb8O14", "space_group": "Pbam", "property": "magnetic moments under pressure", "method": {"name": "r²SCAN, from cells of slightly less and more volume with the shape and atoms relaxed, at 0 K", "program": "dft", "known_error": "In our tests of r²SCAN on three strongly magnetic metals, the net moment's fall with pressure was within 12% of the measured one in two of them, but three times too small in YFe₂, and in 29 crystals whose d ln m/d ln V was 1 or more, another meta-GGA found no magnetic order in half, and typically differed by a factor of two in the rest."}, "notes": ["The remaining notes are on the crystal's structure and ground state.", "Without a U, r²SCAN can turn an insulating oxide or halide with moments into a metal.", "r²SCAN can give a metal moments that are too large, or that the real one lacks, and can choose the wrong order."], "caution": "Some of these results are doubtful; see the notes after them.", "values": {"log_moment_slope_with_log_volume": null, "hydrostatic_bulk_modulus_GPa": 183}, "structure": {"cell": {"a": 9.353, "b": 10.275, "c": 5.913}, "sites": [["K", "2a", 0, 0, 0], ["Nb", "4g", 0.1211, 0.3331, 0], ["Nb", "4h", 0.1137, 0.8389, 0.5], ["Nb", "8i", 0.1264, 0.5761, 0.2338], ["O", "2b", 0, 0, 0.5], ["O", "2d", 0, 0.5, 0.5], ["O", "4g", 0.2458, 0.157, 0], ["O", "4h", 0.2313, 0.6775, 0.5], ["O", "8i", 0.0056, 0.7517, 0.2503], ["O", "8i", 0.2462, 0.9103, 0.2543]], "relaxed_in": "r²SCAN", "starting_structure": "a calculated one from the Materials Project"}, "ground_state": {"method": "r²SCAN", "program": "dft", "energy_above_hull_meV_per_atom": 0, "magnetic_order": "ferromagnetic", "kind_of_order_is_decided_in_this_method": false}, "notes_on_the_results": {"notes": ["With 2% less and more volume (steps of 0.02 in ln V), and the shape and atoms relaxed, in the same magnetic order, the pressure changes by +3.81 and −3.52 GPa, which is a bulk modulus of 183 GPa. Each 1% of volume changes a by 0.58%, b by 0.20% and c by 0.22%.", "The moments are too weak for a slope, at 0.045 μB per atom. From the squeezed cell to the stretched one, the integral of the spin density's size is 0.045, 0.045 and 0.046 μB per atom.", "Its elastic constants didn't settle whether the structure is mechanically stable, and these results are for it with its symmetry kept.", "The remaining notes are on the crystal's structure and ground state.", "The magnetic order is undecided, since the lowest states are too close to rank with confidence."]}, "run_times": {"this_property": ["r²SCAN relaxation in a fixed cell, 8 runs (46 atoms, 168 k-points, spin-polarised): from 3.0 min (5 steps) to 8.6 min (8 steps) on 16 vCPUs (Intel Xeon), summing to 43 min."]}}